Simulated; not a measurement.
{"formula": "ScTaPt4", "space_group": "C2/m", "property": "optical response and colour of a metal", "method": {"name": "r²SCAN", "program": "dft", "known_error": "In our tests on 21 metals, its reflectance near 633 nm missed the measured one by 4 percentage points in the median, but by 19 to 28 in copper, TiN and AuAl₂, and in an earlier test by 38 in VN."}, "notes": ["The spectrum is that of independent particles, without local fields or spin–orbit coupling. The free electrons' damping isn't calculated, but taken as 0.1 eV. The transitions between bands are smeared by 0.1 eV, and their lifetimes, which would smooth peaks and dips, are left out.", "A reflectance is a flat surface's at normal incidence, and the colour is that of its mirror reflection in daylight. They and ε are means over polarisations. The film is free-standing and has that mean ε, and the sunlight is AM1.5G. The sphere is far smaller than the wavelength, and a value for a range is a mean over photon energy. The dip is the lowest clear local minimum from 390 to 750 nm, and its place is only rough.", "The lowest plasmon is taken as the first energy at which ε₁ rises through zero with an ε₂ under 2, or under 5 if that zero is sharp. The strongest peak of energy loss can lie far higher. Over 8 eV ε₁ often grazes zero, so the plasmon can be many eV wide, and another zero could have counted. Its energy hasn't been tested against measurement."], "values": {"unscreened_plasma_energy_of_free_electrons_eV": 4.78, "least_unscreened_plasma_energy_over_polarisations_eV": 3.37, "polarisation_of_plasmon_and_onset": "in the direction in which the crystal conducts best", "lowest_plasmon_eV": 12.08, "interband_onset_eV": null, "reflectance_percent": {"450 nm": 49, "550 nm": 49, "633 nm": 47, "650 nm": 47}, "permittivity_at_633_nm": {"ε1": 5.3, "ε2": 16}, "dip_in_reflectance": {"wavelength_nm": 630, "reflectance_percent": 47}, "interband_ε2": {"0.5 eV": 54, "0.75 eV": 43, "1 eV": 30, "1.25 eV": 20, "1.5 eV": 19, "2 eV": 16, "3 eV": 17, "5 eV": 12}, "colour_CIELAB": {"L*": 75, "a*": -1, "b*": -1, "C*": 1}, "sunlight_absorbed_by_an_opaque_piece_percent": 45, "daylight_through_a_10_nm_film_percent": 26, "width_of_hyperbolic_range_eV": 0.0, "absorption_of_a_small_sphere_in_water_um2_per_um3": {"400 to 700 nm": 11, "700 to 1350 nm": 6.2}, "mean_interband_ε2_from_800_to_2500_nm": 31}, "structure": {"cell": {"a": 9.507, "b": 2.896, "c": 7.704, "beta": 113.88}, "sites": [["Sc", "2a", 0, 0, 0], ["Ta", "2c", 0, 0, 0.5], ["Pt", "4i", 0.3362, 0, 0.1734], ["Pt", "4i", 0.3378, 0, 0.6645]], "relaxed_in": "r²SCAN", "starting_structure": "a calculated one from the Alexandria database"}, "ground_state": {"method": "r²SCAN", "program": "dft", "energy_above_hull_meV_per_atom": 104, "magnetic_order": "none"}, "notes_on_the_results": {"notes": ["The free electrons' plasma energy is 4.78 eV (6.3 along b, 4.1 perpendicular to the bc plane and 3.4 along c). The plasmon is given for light polarised in the direction in which the crystal conducts best. That polarisation's ε₁ first rises through zero at 1.48 eV, but with an ε₂ of 27 that is too damped to count as a plasmon. The lowest zero that is sharp, or has little loss, is the plasmon at 12.08 eV.", "Up to 8 eV, the mean ε₂ of the transitions between bands has a local peak of 22 at 3.6 eV. For light polarised in the direction in which the crystal conducts best, the ε₂ of the transitions between bands is already over 1 at 0.3 eV, the lowest energy that is looked at, so no onset is given. A clear window, in which it stays under 1 just above the plasmon, is looked for only where the plasmon lies under 5 eV.", "At 633 nm, by axis, ε is −3.6 + 23i along b, 7.3 + 14i at 6° from c and 12 + 11i nearly perpendicular to the bc plane. Depending on the polarisation, the reflectance runs from 40 to 59%, a contrast of 19 points.", "The absorption of a small sphere of it in water has no strong, clear peak between 0.5 and 5 eV, but rises to 44 μm² per μm³ by 5 eV. The sphere's plasmon needs ε₁ near −3.5 and a small ε₂.", "From 1.19 eV to 2.88 eV, ε₁ is negative for one polarisation and positive for another, and that is the widest of several such stretches. But to count as hyperbolic it has to be larger in size than ε₂ in both, and no such range is 0.05 eV wide. Within that stretch it comes nearest at 1.31 eV, where ε is −5.3 + 24i along b and 3.3 + 14i nearly perpendicular to the bc plane."]}, "run_times": {"this_property": ["r²SCAN single point with independent-particle optics (6 atoms, 675 k-points, 110 bands, k·p interpolation between the k-points): 2.6 min on 4 vCPUs (Intel Xeon)."]}}